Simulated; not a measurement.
{"formula": "Ca3Ni2Rh2As4", "space_group": "P-3m1", "property": "Bader charges", "method": {"name": "r²SCAN, with Bader's analysis of the density", "program": "our DFT code", "known_error": "In our tests on over 100 crystals, our DFT code's and VASP's mean charges of an element differed by 0.01 e in the median, and by about 0.3 e at most, in perchlorates, where our DFT code's match a calculation with all the electrons."}, "notes": ["Sites are numbered by element in the order of the structure's list, and are given only where an element's atoms differ by 0.05 e or more.", "A Bader charge is not an oxidation state: in a salt it's usually smaller, and in an alloy it also counts how the atoms share the space.", "Our own script averages the atoms' charges, and gives any maximum of the density on a bond between two like atoms of a non-metal or metalloid to those atoms.", "Electrons between the atoms, as in an electride, count as an atom's unless the density has a maximum there."], "structure": {"cell": {"a": 4.012, "c": 15.254}, "sites": [["Ca", "1a", 0, 0, 0], ["Ca", "2c", 0, 0, 0.2697], ["Ni", "2d", "1/3", "2/3", 0.1392], ["Rh", "2d", "1/3", "2/3", 0.559], ["As", "2d", "1/3", "2/3", 0.3989], ["As", "2d", "1/3", "2/3", 0.8638]], "relaxed_in": "r²SCAN", "starting_structure": "a calculated one from the Alexandria database"}, "values": {"mean_charges_e": {"Ca": 1.42, "Ni": -0.36, "Rh": -0.28, "As": -0.75}, "charges_of_unlike_sites_e": {"As1": -0.38, "As2": -1.11}, "mean_basin_volumes_Å3": {"Ca": 13.6, "Ni": 17.7, "Rh": 19.8, "As": 24.2}}, "ground_state": {"method": "r²SCAN", "program": "our DFT code", "energy_above_hull_meV_per_atom": 29, "magnetic_order": "none"}, "run_times": {"this_property": ["Our DFT code, r²SCAN single point with Bader charges (11 atoms, 576 k-points, spin-polarised): 84 s on 16 vCPUs (AMD EPYC)."]}}